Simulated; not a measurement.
{"formula": "MoSe2", "space_group": "R3m", "property": "point defect", "of": {"defect": "Nb on Mo's site"}, "method": {"name": "r²SCAN+rVV10 supercell at one k-point, searched from several starting structures in PBEsol, corrected for its size, and set against HSE06's band edges", "program": "VASP 6.6.1, with our DFT code for the band edges and the permittivity, and pydefect 0.10.1 for the correction", "known_error": "Twenty-four acceptors' levels were 0.26 eV from measured ones on average, and mostly too deep; formation energies were 0.5 eV off for Schottky and Frenkel pairs, nearly all in halides, and a like calculation of neutral oxygen vacancies was 0.8 eV off."}, "notes": ["Charges from +1 to −1 were calculated, in a supercell of 48 atoms whose images lie 10.1 Å apart. There, at one mean-value k-point, away from Γ, VASP relaxed eight defect structures with PBEsol, and then, with r²SCAN+rVV10, the best at each charge that the defect held. A relaxation stops, often at its first step in the second functional, once it is predicted to gain under 4 meV more in the first or 8 meV in the second, and that gain is counted. One that runs out of steps may have up to 50 meV left. The size correction (after Kumagai and Oba) uses a static permittivity of 6.9 to 16.4 by axis.", "Where Nb has a partly filled d or f shell, its levels are less sure, since r²SCAN misplaces such a shell.", "Only the nearest neighbours are listed, so longer bonds may be left out."], "caution": "Some of these results are doubtful; see the notes after them.", "structure": {"cell": {"a": 3.308, "c": 19.602}, "sites": [["Mo", "3a", 0, 0, 0], ["Se", "3a", 0, 0, 0.2489], ["Se", "3a", 0, 0, 0.4178]], "relaxed_in": "r²SCAN+rVV10", "starting_structure": "a calculated one from the Open Quantum Materials Database"}, "values": {"host_band_gap_eV": 1.41, "stable_charges": [0, -1], "transition_levels": [{"charges": "0/-1", "above_valence_band_eV": 0.08, "below_conduction_band_eV": 1.33, "kind": "shallow acceptor"}], "formation_energy_with_fermi_level_at_valence_band_top_eV": {"0": 0.25, "-1": 0.34}, "formation_energy_with_fermi_level_in_mid_gap_eV": -0.37, "growth_for_these_energies": {"favours_the_defect": "most", "chemical_potentials_from_elements_at_0_K_eV": {"Nb": -1.6, "Mo": -0.83}, "in_equilibrium_with": ["solid NbSe₂ from the Materials Project"]}}, "ground_state": {"method": "r²SCAN+rVV10", "program": "our DFT code", "energy_above_hull_meV_per_atom": 0, "magnetic_order": "none"}, "notes_on_the_results": {"notes": ["Aligned by the mean electrostatic potential, HSE06's valence-band top lies 0.22 eV below r²SCAN+rVV10's, and its conduction-band bottom 0.20 eV above r²SCAN+rVV10's, whose gap is 0.99 eV with the supercell's settings. Unless it is said below, a deep level stays put while those edges move, so its depth changes by that edge's shift.", "The level (0/−1) is shallow: no deeper state of its hole was found by a search that began in PBEsol, and a hydrogen-like model with a calculated band mass of 0.91 free-electron masses binds it by roughly 0.082 eV.", "At a charge of −1, it has 6 Se at 2.58 Å, where Mo had 6 Se at 2.53 Å.", "With the Fermi level at the valence-band top, the formation energy is 0.94 eV at a charge of +1. By these runs that charge is never stable, and in a larger cell the defect may not keep it.", "With the Fermi level less than 1.07 eV below the conduction-band bottom its energy is below zero, so it would form until it had pushed the Fermi level back.", "The remaining notes are on the crystal's structure and ground state.", "At its size, the gap in r²SCAN+rVV10 is typically 20 to 40% too narrow, by our tests, and can be under half the real one."]}, "run_times": {"this_property": ["Our DFT code, r²SCAN single point, 2 runs (3 atoms): 2 s (196 k-points) and 3 s (722 k-points) on 4 vCPUs (AMD EPYC).", "Our DFT code, r²SCAN single point with band energies, 4 runs (3 atoms): from 3 s (196 k-points, bands at 19 k-points) to 4 s (432 k-points, bands at 4 k-points) on 4 vCPUs (AMD EPYC), summing to 14 s.", "Our DFT code, HSE06 single point with band energies (3 atoms, 256 k-points, bands at 4 k-points): 20 s on 16 vCPUs (AMD EPYC).", "Our DFT code, r²SCAN DFPT Γ-point phonons, permittivity and Born charges with their ground state (3 atoms, 256 k-points, 256-point k-mesh for the density and further k-points of its own for the field's response): 13 s on 4 vCPUs (AMD EPYC).", "pydefect, finite-size charge corrections, 8 runs: 2 to 3 s each on 4 vCPUs, summing to 20 s.", "Its runs, timed or not, include those on the perfect crystal, and any on an element, but not those behind its hull of competing phases."]}}